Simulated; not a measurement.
{"material": "Hf0.5Zr0.5O2 with Ti on 37.5% of the cation sites, stress-free", "wanted": "its permittivity, stiffness and piezoelectric constants", "series": ["Hf0.5Zr0.5O2 with n Ti on cation sites, in a cell of 32 formula units, stress-free: the number n changes", "Hf0.5Zr0.5O2 with 12 X on cation sites, in a cell of 32 formula units, stress-free: the element X changes", "Fluorite oxides with 12 Ti on cation sites, in a cell of 32 formula units, stress-free: the host changes"], "method": "Plane-wave PAW DFT in our DFT code, at 0 K, in a neutral periodic cell of 32 formula units, Ti12Hf10Zr10O64, with a smooth cutoff centred at 570 eV (510 in HSE06). Structures were searched with the learned potential PET-MAD, and relaxed on the forces of r²SCAN+rVV10. The cations are in one fixed quasi-random arrangement. The search for the tetragonal phase leans against forms in which Hf and Zr lose their eighth bond, so such a form can lie lower. The cell's edges are relaxed and its angles held, but for the monoclinic one. Values in r²SCAN, PBEsol, LDA and HSE06 are each relaxed again in that functional, on its own lattice. Gaps are between the last filled and the first empty level on four k-points that include Γ, after a search for lower electronic states. Optical permittivities and Born charges are by perturbation theory, on k-points that our DFT code refines. The ions' harmonic response, the stiffness and the Berry phases are by finite differences on the k-point (¼, ¼, ¼), and in HSE06 on those four points.", "definitions": "Permittivities are relative and at fixed strain, stiffnesses are at fixed field, and piezoelectric constants are the proper ones. All are those of one domain, with no part from moving walls, hopping defects or a change of phase. Axes 1, 2 and 3 are x, y and z, which lie along or near each cell's a, b and c. In the polar phase a is the long axis, and c points along the polarisation as counted from the fluorite structure. The tetragonal phase has a cell like the fluorite's, and its fourfold axis is that of its largest shift, which is usually a. d33f is along c, with the plane across it clamped. A mean is a third of the trace. The effective polar frequency is that at which one vibration with all the Born charges' strength would give the ions' part of the permittivity. The shifts are means along axis 3, for a field or a strain along it, and linearity is tested only there. Coordinations are Hoppe's effective ones.", "known_errors": ["Mean errors of r²SCAN+rVV10 against measurements at room temperature, with marks that were set beforehand: monoclinic and polar fluorites' static permittivity, 17% on 4 values (mark 25%); bulk yttria-stabilised zirconia's static permittivity, 21% on 4 values (mark 20%) and 44% on 1 change with doping, which misses; doped tetragonal and cubic films' static permittivity, 41% on 6 values (mark 25%), which misses; yttria-stabilised zirconia's optical permittivity, 9% on 1 value (mark 10%).", "For HfO2 and its alloys alone, the sizes were off by these amounts: static permittivity −31 to +145% (8 values).", "For ZrO2 and its alloys alone, the sizes were off by these amounts: static permittivity −11 to +27% (6 values); optical permittivity +9% (1 value).", "Laboratories differ by up to about half on these permittivities. Stiffnesses, piezoelectric constants, strained films and uncompensated vacancies weren't checked against measurements.", "Against denser k-meshes, in one or two doped cells, the semilocal permittivities, stiffnesses and e33 moved by 0.2% at most, and the shears' e by under 2%, but the one k-point splits tetragonal HfO2's two equal principal values by up to 6%.", "In 16 polar cells VASP, along our DFT code's patterns of shifts, differed on average by 2.9% in the ions' part of ε33, 3.7% in e33 and 0.6% in C33.", "In 3 doped hafnias, the standard deviation between two or three quasi-random arrangements was 0 to 2% in the monoclinic phase's mean static permittivity, 1 to 5% in the polar one's, 18 to 39% in the tetragonal one's and 7 to 43% in e33.", "In 5 doped zirconias, the standard deviation between two or three quasi-random arrangements was 0 to 1% in the monoclinic phase's mean static permittivity, 1 to 10% in the polar one's, 2 to 7% in the tetragonal one's and 3 to 32% in e33."], "doubts": ["Some of these results are doubtful; see the notes after them."], "phases": {"polar orthorhombic (Pca2₁)": {"not_found": "It relaxed to a structure nearer to the Pbcn phase. It ended 0.11 Å rms from the pure Pbcn phase, with 0 atoms over 0.7 Å from its sites, and 2% of the way to the monoclinic phase."}, "tetragonal (P4₂/nmc)": {"mean_static_permittivity": {"r²SCAN+rVV10": 45.6, "r²SCAN": 46.5, "PBEsol": 45.1, "LDA": 44.7}, "static_permittivity's_principal_values": {"r²SCAN+rVV10": [20.9, 46.6, 69.1], "r²SCAN": [21.1, 47.7, 70.7], "PBEsol": [22.6, 48.3, 64.3], "LDA": [22.5, 47.9, 63.8]}, "mean_optical_permittivity": {"r²SCAN+rVV10": 5.45, "r²SCAN": 5.41, "PBEsol": 5.97, "LDA": 6.03}, "Hill_bulk_and_shear_moduli_GPa": {"r²SCAN+rVV10": [186, 52]}, "gap_eV": {"r²SCAN+rVV10": 3.31, "r²SCAN": 3.33, "PBEsol": 2.9, "LDA": 2.85}, "lattice_constants_A": {"r²SCAN+rVV10": [5.248, 4.949, 4.995], "r²SCAN": [5.281, 4.957, 5.007], "PBEsol": [5.234, 4.943, 4.997], "LDA": [5.163, 4.907, 4.954]}, "share_of_Hf_and_Zr_with_eight_bonds_of_those_that_vacancies_allow": {"r²SCAN+rVV10": 0.65, "r²SCAN": 0.6, "PBEsol": 0.5, "LDA": 0.6}, "no_value": {"HSE06": "It relaxed to a structure nearer to the Pbcn phase. It ended 0.12 Å rms from the pure Pbcn phase, with 0 atoms over 0.7 Å from its sites, and 1% of the way to the monoclinic phase."}, "what_explains_them_in_r²SCAN+rVV10": {"volume_per_cation_site_A3": 32.43, "density_g_per_cm3": 6.873, "by_element": {"Ti": {"coordination": 5.1, "bond_A": 1.935, "bader_charge_e": 2.35, "mean_born_charge_e": 5.45, "shift_against_O_pm_per_MV_per_cm": 2.21}, "Hf": {"coordination": 6.3, "bond_A": 2.111, "bader_charge_e": 2.73, "mean_born_charge_e": 5.42, "shift_against_O_pm_per_MV_per_cm": 2.96}, "Zr": {"coordination": 6.5, "bond_A": 2.133, "bader_charge_e": 2.69, "mean_born_charge_e": 5.52, "shift_against_O_pm_per_MV_per_cm": 2.46}, "O": {"coordination": 2.8, "bond_A": 2.038, "bader_charge_e": -1.29, "mean_born_charge_e": -2.73}}, "largest_shear_stress_that_the_held_shape_leaves_GPa": 0.6, "anions'_mean_tetragonal_shift_along_a_b_c_A": [0.41, 0.0, 0.01], "effective_polar_frequency_per_cm": 235, "ions'_part_of_the_permittivity_33": {"linear": 60.5, "between fields of ±1 MV/cm": 63.2}}}, "monoclinic (P2₁/c)": {"mean_static_permittivity": {"r²SCAN+rVV10": 24.8, "r²SCAN": 25.9, "PBEsol": 24.9, "LDA": 23.7, "HSE06": 23.5}, "static_permittivity's_principal_values": {"r²SCAN+rVV10": [17.8, 25.0, 31.6], "r²SCAN": [18.1, 25.0, 34.6], "PBEsol": [18.6, 25.2, 30.8], "LDA": [17.7, 24.6, 28.7], "HSE06": [17.7, 23.5, 29.4]}, "mean_optical_permittivity": {"r²SCAN+rVV10": 5.43, "r²SCAN": 5.36, "PBEsol": 5.92, "LDA": 5.98, "HSE06": 4.86}, "Hill_bulk_and_shear_moduli_GPa": {"r²SCAN+rVV10": [163, 83]}, "gap_eV": {"r²SCAN+rVV10": 3.06, "r²SCAN": 3.14, "PBEsol": 2.68, "LDA": 2.64, "HSE06": 4.49}, "lattice_constants_A": {"r²SCAN+rVV10": [5.226, 5.0, 5.076], "r²SCAN": [5.268, 5.025, 5.07], "PBEsol": [5.211, 4.996, 5.079], "LDA": [5.147, 4.946, 5.045], "HSE06": [5.271, 5.028, 5.051]}, "what_explains_them_in_r²SCAN+rVV10": {"angles_deg": [90.0, 90.0, 99.3], "volume_per_cation_site_A3": 32.72, "density_g_per_cm3": 6.811, "by_element": {"Ti": {"coordination": 5.9, "bond_A": 1.999, "bader_charge_e": 2.35, "mean_born_charge_e": 5.19, "shift_against_O_pm_per_MV_per_cm": 0.76}, "Hf": {"coordination": 6.7, "bond_A": 2.112, "bader_charge_e": 2.72, "mean_born_charge_e": 5.32, "shift_against_O_pm_per_MV_per_cm": 0.55}, "Zr": {"coordination": 6.7, "bond_A": 2.123, "bader_charge_e": 2.68, "mean_born_charge_e": 5.42, "shift_against_O_pm_per_MV_per_cm": 0.6}, "O": {"coordination": 3.3, "bond_A": 2.072, "bader_charge_e": -1.28, "mean_born_charge_e": -2.65}}, "effective_polar_frequency_per_cm": 327, "ions'_part_of_the_permittivity_33": {"linear": 19.3, "between fields of ±1 MV/cm": 19.4}}}}, "changes": {"from": "Hf0.5Zr0.5O2, stress-free", "the tetragonal phase's mean static permittivity": {"r²SCAN+rVV10": -14.6, "r²SCAN": -30.8, "PBEsol": -18.3, "LDA": -1.5, "methods_agree_on_the_sign": "yes"}, "the monoclinic phase's mean static permittivity": {"r²SCAN+rVV10": 6.3, "r²SCAN": 7.1, "PBEsol": 5.5, "LDA": 5.2, "HSE06": 5.4, "methods_agree_on_the_sign": "yes"}}, "r²SCAN+rVV10_structure_of_the_tetragonal_phase": {"cell_A": [[10.495, 0.0, 0.0], [0.0, 9.897, 0.0], [0.0, 0.0, 9.99]], "fractional_positions": {"Ti": "0.9784 0.0033 0.0158; 0.9667 0.9963 0.5071; 0.0201 0.2329 0.2680; 0.2130 0.4946 0.2469; 0.5246 0.2550 0.2405; 0.4706 0.4935 0.4700; 0.4986 0.7494 0.7306; 0.7120 0.2657 0.9915; 0.7520 0.5139 0.2357; 0.7784 0.5171 0.7407; 0.7337 0.7557 0.9957; 0.7638 0.7380 0.5108", "Hf": "0.0026 0.2416 0.7777; 0.9926 0.4906 0.4961; 0.0107 0.7604 0.2341; 0.2386 0.2358 0.5166; 0.2532 0.7454 0.4884; 0.5139 0.2783 0.7226; 0.4931 0.5126 0.9683; 0.4993 0.7318 0.2423; 0.7519 0.0187 0.7556; 0.7424 0.2651 0.4759", "Zr": "0.9869 0.5029 0.0033; 0.0084 0.7701 0.7444; 0.2701 0.9948 0.2539; 0.2782 0.9991 0.7560; 0.2456 0.2502 0.0193; 0.2323 0.4880 0.7506; 0.2565 0.7486 0.9857; 0.5070 0.0067 0.0042; 0.5030 0.9947 0.5050; 0.7512 0.9870 0.2578", "O": "0.1728 0.1534 0.1833; 0.0782 0.1211 0.4215; 0.1653 0.1469 0.6839; 0.0802 0.1312 0.9358; 0.0665 0.3748 0.1445; 0.1589 0.3684 0.3801; 0.0855 0.3721 0.6323; 0.1407 0.3709 0.8904; 0.1482 0.6303 0.1212; 0.0788 0.6135 0.3636; 0.1594 0.6252 0.6168; 0.0935 0.6247 0.8715; 0.0968 0.8903 0.0936; 0.1654 0.8489 0.3378; 0.0910 0.8815 0.5881; 0.1682 0.8605 0.8404; 0.4174 0.1343 0.1522; 0.3340 0.0913 0.4178; 0.4103 0.1278 0.6439; 0.3388 0.1046 0.9172; 0.3129 0.4114 0.1220; 0.4221 0.3447 0.3567; 0.3432 0.3858 0.6076; 0.3917 0.3695 0.8607; 0.4084 0.6441 0.0917; 0.3295 0.6006 0.3525; 0.4254 0.6377 0.5888; 0.3491 0.6240 0.8459; 0.3534 0.8851 0.1092; 0.4113 0.8580 0.3710; 0.3535 0.8715 0.6153; 0.4219 0.8711 0.8643; 0.6708 0.1291 0.1142; 0.5920 0.1179 0.3629; 0.6577 0.1447 0.6221; 0.5876 0.1493 0.8690; 0.5607 0.3567 0.0798; 0.6804 0.3532 0.3055; 0.5843 0.3834 0.5611; 0.6494 0.4091 0.8360; 0.6547 0.6232 0.1177; 0.5801 0.5849 0.3556; 0.6723 0.6441 0.6365; 0.5888 0.6697 0.8760; 0.5995 0.8795 0.1507; 0.6603 0.8531 0.4072; 0.5914 0.8956 0.6672; 0.6781 0.9105 0.9150; 0.9214 0.1080 0.1706; 0.8274 0.0933 0.4130; 0.9127 0.1136 0.6498; 0.8339 0.1663 0.8887; 0.8107 0.3916 0.0815; 0.9136 0.3432 0.3728; 0.8270 0.3948 0.6068; 0.9081 0.4163 0.8377; 0.8994 0.6097 0.1535; 0.8213 0.5956 0.3943; 0.9122 0.6278 0.6291; 0.8399 0.6571 0.8841; 0.8487 0.8623 0.1143; 0.9073 0.8638 0.3728; 0.8403 0.8744 0.6240; 0.9214 0.9202 0.8603"}}, "notes_on_the_results": {"doubts": ["In every method the tetragonal cell has distorted with the cell's own period, and only 50 to 65% of the Hf and Zr that could have eight bonds keep them. That can halve its permittivity."]}, "run_times": ["one phase's search with PET-MAD, and its r²SCAN+rVV10 relaxations in our DFT code, 6 runs (96 atoms): 181 to 621 s each on 8 vCPUs (AMD EPYC).", "r²SCAN+rVV10 relaxations and responses to fields and strains, for 2 phases, in our DFT code (96 atoms): 2,705 s on 16 vCPUs (AMD EPYC).", "the phases relaxed again in r²SCAN, in our DFT code, with steps from PET-MAD (96 atoms): 156 s on 8 vCPUs (AMD EPYC).", "r²SCAN relaxations and responses to fields and strains, for 2 phases, in our DFT code (96 atoms): 1,099 s on 16 vCPUs (AMD EPYC).", "the phases relaxed again in PBEsol, in our DFT code, with steps from PET-MAD (96 atoms): 122 s on 8 vCPUs (AMD EPYC).", "PBEsol relaxations and responses to fields and strains, for 2 phases, in our DFT code (96 atoms): 841 s on 16 vCPUs (AMD EPYC).", "the phases relaxed again in LDA, in our DFT code, with steps from PET-MAD (96 atoms): 174 s on 8 vCPUs (AMD EPYC).", "LDA relaxations and responses to fields and strains, for 2 phases, in our DFT code (96 atoms): 690 s on 16 vCPUs (AMD EPYC).", "HSE06 relaxations and responses to fields and strains, for 2 phases, in our DFT code (96 atoms): 221 s on one H200."]}